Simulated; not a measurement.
{"property": "core-level binding energies and their shifts (XPS)", "surface": "α-cristobalite SiO₂(101) with 4.9 single silanols per nm²", "species": "GaEt3 (triethylgallium), adsorbed whole. Its Ga is bonded to 1 O of the surface.", "structure_from": "r²SCAN+rVV10 in our DFT code relaxed it, after a search with a learned potential. It's the lowest structure found in which the adsorbate stays whole, and its reactions, which may lead lower, weren't searched for. In that functional it lies at -1.00 eV from the clean slab and the free adsorbate.", "series": ["Core levels after adsorption of compounds of Ga on α-cristobalite SiO₂(101) with 4.9 single silanols per nm², changing the ligands", "Core levels after adsorption of the compounds MEt3 on α-cristobalite SiO₂(101) with 4.9 single silanols per nm², changing the central atom M", "Core levels after adsorption of GaEt3 on hydroxylated crystalline oxides, changing the oxide", "Core levels after adsorption of GaEt3 on hydroxylated SiO₂, changing its form and face", "Core levels after adsorption of GaEt3 on the metals, nitrides and oxides that meet in selective deposition, changing the surface", "Core levels after adsorption of GaEt3 on α-cristobalite SiO₂(101), changing how the surface is ended"], "slab": "The slab was cut from the bulk crystal, with two sheets of tetrahedra. Its lowest layers are held at the bulk's places, and their cut bonds are capped with H. Its top was annealed with the learned potential PET-MAD-S 1.6, and r²SCAN+rVV10 then chose among several forms. Here its cell has 64 O, 32 Si, 31 H, Ga and 6 C in all, on 1.63 nm², which makes 0.61 of the added species per nm².", "definition": "A binding energy is the energy that takes one electron out of that atom's core shell, with the other electrons relaxed and the nuclei held, as in the main line of an X-ray photoelectron spectrum (XPS). It counts from the clean face's vacuum level, with the substrate's own lines held where they are on the clean face, as spectra are aligned in practice. A measured spectrum counts from the sample's Fermi level, and so lies several eV lower, so it's the distances between the lines here, the substrate's included, that compare with one. A shift is this line less the other, so that a positive one is a higher binding energy. Its initial-state part is the change in the depth of the shell's Kohn–Sham level without a hole, and its final-state part is the rest, which is negative where the hole is better screened. Satellites, multiplets and vibrations are left out.", "method": "Plane-wave PAW DFT in VASP 6.6.1, in r²SCAN, HSE06 and PBEsol, all on that one structure, with a cutoff of 450 eV, real-space projectors, Gaussian smearing of 0.05 eV, the Γ point, and the Coulomb kernel cut off across the vacuum. The PAW files are O, Si_GW, H, Ga_d and C. Each energy is the difference of two self-consistent total energies, with and without the hole (ΔSCF). The hole is spherical and has no spin, and the rest of the core is frozen. The runs have no spin. The electron leaves the slab. Our own classical correction turns the thin slab, with a hole in every cell, into a thick solid with one hole. It treats the hole as a charge in a layered dielectric (after Komsa and Pasquarello, Phys. Rev. Lett. 110, 095505, 2013), whose permittivity is the slab's own answer to a field in r²SCAN. With a hole the bands' fillings are held, with few or no empty bands, so VASP's warnings of too few bands and of their order are expected. The energy is minimised until a step gains under 3 meV, or for at most 16 steps (twice, if those still gain over 30), in PBEsol from the ground state's orbitals, and then in each other functional from the last one's. That aims at the state which grows out of the ground state, though where the hole pulls an empty level down, electrons can drift into it. Charges are Bader's, from critic2, and count the hole's own. They're only a rough guide to a shift, since a hole makes its atom's basin swell, and the border between two atoms of one element moves easily. So a species' gain of Bader electrons overstates what the hole draws from the slab, most of all where its atom is bonded to the surface. A bond here is a distance within about 0.4 Å of the sum of two covalent radii.", "scale": "The calculation gives only differences, so each functional is made to match one measured line of each element, which no shift depends on: Ga 2p3/2 at 1116.4 eV from the Fermi level in gallium (as given by the X-Ray Data Booklet), with HSE06 made to match r²SCAN on GaMe3 gas instead; C 1s at 290.84 eV in CH4 gas (as given by Wang and Chong, 2025); O 1s at 539.9 eV in H2O gas (as given by Ozaki et al., 2016); Si 2p3/2 at 107.1 eV in SiH4 gas (our estimate from the 107.3 eV that Ozaki et al., 2016 give for Si 2p, which we take for the doublet's centre). ", "known_errors": "Our lab check was on OH, water and small molecules on oxides, half of them on TiO₂. r²SCAN missed 14 measured shifts between two lines of one element in one sample by 0.30 eV on average, or 11% of their mean size (HSE06 by 0.31 eV and PBEsol by 0.29 eV), and by 1.1 at most, and had the right sign in 14 of the 14 of 0.2 eV or more. It missed 4 distances between lines of unlike elements by 0.34 eV on average, or 0.16% (HSE06 by 0.26 eV and PBEsol by 0.53 eV), and by 0.5 at most. That met our own marks. It had no case like this one, with such a species on this sort of substrate, so these values' errors may be larger. The scale of Ga is set in a metallic crystal, and carries over to other materials less well. On such scales r²SCAN's binding energies of gases were off from measurements by -0.1 to +0.1 eV for Sn, -1.2 to -0.3 eV for Ti, -1.1 to -0.3 eV for Cr, +0.3 to +0.4 eV for Fe and +0.2 to +0.9 eV for Co (at most 0.3%), and no other element was tested. A distance between such a line and another element's has that error too, and shifts between like compounds should be surer. On the molecules by which we chose the PAW files, r²SCAN's shifts differed on average from those of all-electron PySCF, whose whole core relaxes, by 0.04 eV for Ga (2%; 4 molecules; 0.29 eV in the final-state part alone), 0.05 eV for C (1%; 10 molecules; 0.03 eV in the final-state part alone), 0.03 eV for O (2%; 8 molecules; 0.05 eV in the final-state part alone) and 0.18 eV for Si (7%; 6 molecules; 0.11 eV in the final-state part alone). In tests on a few insulators and semiconductors, a line moved by 0.03 eV on average and 0.16 at most with the holes twice as far apart, at the same coverage (21 holes, in PBEsol); by 0.03 eV on average and 0.10 at most with a thicker slab (9 holes, in PBEsol); by 0.01 eV on average and 0.08 at most with a finer k-mesh (15 holes, in PBEsol); by 0.03 eV on average and 0.13 at most with a cutoff of 600 eV and exact projectors (9 holes, in r²SCAN). Between our thin slabs of one compound, the distance of the substrate's own lines from each other varies by up to about 0.4 eV (0.7 in SrTiO₃). No shift of a surface species from a free molecule was checked against measurements, and such a one also has the error of the face's vacuum level. The lines are for this coverage, and include the field of the species in the other cells. In three PBEsol tests outside metals, a quarter of the coverage moved a line by 0.14 to 0.37 eV, or 14 to 27% of the species' change to the vacuum level. A line also depends on its structure: bonds 0.02 Å shorter moved one molecule's Hf 4f by 0.22 eV.", "substrate": {"about": "Its own lines are of a hole on one atom near the clean slab's middle, which is only 4 Å under its outermost atoms, moved by their initial-state shifts to the mean of that element's atoms there.", "binding_energy_eV": {"Si 2p3/2": {"r²SCAN": 108.64, "HSE06": 108.69, "PBEsol": 108.4}, "O 1s": {"r²SCAN": 537.97, "HSE06": 537.95, "PBEsol": 537.94}}, "electronic_permittivity_in_the_slab's_middle_in_r²SCAN": 2.2, "change_of_the_vacuum_level_from_the_clean_face's_in_r²SCAN_eV": 0.02}, "lines": [{"line": "Ga 2p3/2", "atom": "Ga1", "which_is": "Ga in GaEt3, bonded to 3 C, and to O of the surface", "atoms_like_it_with_itself": 1, "bond_lengths_ang": {"C": [1.98, 1.99, 2.0], "surface O": [2.21]}, "height_over_the_clean_face's_outermost_heavy_atom_ang": 2.0, "binding_energy_eV": {"r²SCAN": 1121.63, "HSE06": 1121.63, "PBEsol": 1121.5}, "shifts": [{"from": "free GaEt3's Ga bonded to 3 C", "eV": {"r²SCAN": -1.14, "HSE06": -1.14, "PBEsol": -1.16}, "initial-state_part_in_r²SCAN_eV": -0.49, "final-state_part_in_r²SCAN_eV": -0.65}], "in_r²SCAN": {"bader_charge_without_and_with_the_hole_e": [1.29, 1.54], "species'_gain_of_bader_electrons_with_the_hole": 0.1, "correction_for_the_hole's_images_already_included_eV": 2.25}}, {"line": "C 1s", "atom": "C2", "which_is": "C in GaEt3, bonded to 2 H, C and Ga", "atoms_like_it_with_itself": 3, "bond_lengths_ang": {"H": [1.1, 1.1], "C": [1.53], "Ga": [1.99]}, "height_over_the_clean_face's_outermost_heavy_atom_ang": 2.8, "binding_energy_eV": {"r²SCAN": 288.83, "HSE06": 288.86, "PBEsol": 288.93}, "shifts": [{"from": "free GaEt3's C bonded to 2 H, C and Ga", "eV": {"r²SCAN": -0.66, "HSE06": -0.66, "PBEsol": -0.68}, "initial-state_part_in_r²SCAN_eV": -0.12, "final-state_part_in_r²SCAN_eV": -0.54}], "in_r²SCAN": {"bader_charge_without_and_with_the_hole_e": [-0.3, -1.15], "species'_gain_of_bader_electrons_with_the_hole": 0.07, "range_of_the_like_atoms'_initial-state_shifts_from_this_one_eV": [-0.24, 0.09], "correction_for_the_hole's_images_already_included_eV": 2.31}}, {"line": "C 1s", "atom": "C3", "which_is": "C in GaEt3, bonded to 3 H and C", "atoms_like_it_with_itself": 2, "bond_lengths_ang": {"H": [1.09, 1.09, 1.1], "C": [1.53]}, "height_over_the_clean_face's_outermost_heavy_atom_ang": 1.6, "binding_energy_eV": {"r²SCAN": 289.38, "HSE06": 289.39, "PBEsol": 289.37}, "shifts": [{"from": "free GaEt3's C bonded to 3 H and C", "eV": {"r²SCAN": -0.94, "HSE06": -0.95, "PBEsol": -0.98}, "initial-state_part_in_r²SCAN_eV": -0.23, "final-state_part_in_r²SCAN_eV": -0.71}], "in_r²SCAN": {"bader_charge_without_and_with_the_hole_e": [0.02, -1.12], "species'_gain_of_bader_electrons_with_the_hole": 0.04, "range_of_the_like_atoms'_initial-state_shifts_from_this_one_eV": [0.0, 0.23], "correction_for_the_hole's_images_already_included_eV": 2.22}}, {"line": "C 1s", "atom": "C4", "which_is": "C in GaEt3, bonded to 3 H and C", "atoms_like_it_with_itself": 1, "bond_lengths_ang": {"H": [1.09, 1.1, 1.1], "C": [1.53]}, "height_over_the_clean_face's_outermost_heavy_atom_ang": 2.3, "binding_energy_eV": {"r²SCAN": 290.0, "HSE06": 290.01, "PBEsol": 289.99}, "shifts": [{"from": "free GaEt3's C bonded to 3 H and C", "eV": {"r²SCAN": -0.32, "HSE06": -0.32, "PBEsol": -0.35}, "initial-state_part_in_r²SCAN_eV": 0.36, "final-state_part_in_r²SCAN_eV": -0.68}], "in_r²SCAN": {"bader_charge_without_and_with_the_hole_e": [0.0, -1.07], "species'_gain_of_bader_electrons_with_the_hole": 0.05, "correction_for_the_hole's_images_already_included_eV": 2.28}}, {"line": "O 1s", "atom": "O5", "which_is": "surface O bonded to H and Si, and to Ga of the species", "atoms_like_it_with_itself": 1, "bond_lengths_ang": {"H": [0.97], "Si": [1.64], "species Ga": [2.21]}, "hydrogen_bonds": ["donated to O, 2.19 Å from the H"], "height_over_the_clean_face's_outermost_heavy_atom_ang": 0.0, "binding_energy_eV": {"r²SCAN": 538.73, "HSE06": 538.72, "PBEsol": 538.65}, "shifts": [{"from": "the substrate's own line", "eV": {"r²SCAN": 0.76, "HSE06": 0.77, "PBEsol": 0.71}, "initial-state_part_in_r²SCAN_eV": 0.65, "final-state_part_in_r²SCAN_eV": 0.11}], "in_r²SCAN": {"bader_charge_without_and_with_the_hole_e": [-1.49, null], "correction_for_the_hole's_images_already_included_eV": 2.09}}], "agreement_of_the_functionals": {"shifts_whose_sign_they_agree_on": 5, "shifts_whose_sign_they_disagree_on": 0, "their_mean_span": "0.03 eV, or 5% of the shifts' mean size"}, "clean_face's_top_atoms'_binding_energies_in_r²SCAN_eV": ["O bonded to H and Si, 0.3 Å deep: 538.52", "O bonded to 2 Si, 1.3 Å deep: 538.13", "O bonded to 2 Si, 1.9 Å deep: 538.04", "O bonded to 2 Si, 2.9 Å deep: 537.98"], "structure": {"about": "In Å, with z along the outward normal. The atoms with lines are numbered, and the rest of the species and the slab's nearest atoms follow.", "cell_ang": [[12.857, 0.0, 0.0], [-2.052, 12.692, 0.0], [0.0, 0.0, 23.0]], "atoms": ["Ga1 0.00 0.00 0.00", "C2 -0.60 -1.73 0.76", "C3 2.88 -0.48 -0.48", "C4 -1.95 -2.23 0.23", "O5 -0.01 -0.76 -2.07", "H -2.30 -3.14 0.73", "H -2.73 -1.47 0.36", "H -1.88 -2.48 -0.84", "H 0.17 -2.50 0.60", "H -0.67 -1.61 1.85", "C -0.79 2.77 -0.69", "C -1.38 1.41 -0.32", "H -0.22 2.72 -1.62", "H -1.54 3.56 -0.81", "H -0.09 3.11 0.08", "H -2.02 1.49 0.56", "H -2.01 1.00 -1.13", "C 1.90 0.55 0.08", "H 2.79 -1.45 0.02", "H 2.71 -0.65 -1.54", "H 3.92 -0.16 -0.37", "H 2.02 1.50 -0.45", "H 2.14 0.76 1.13", "H 0.01 -1.73 -2.11", "Si 0.12 0.06 -3.49", "H -3.32 2.19 -1.45", "H -3.35 -1.36 -1.59", "O 0.30 -1.05 -4.65", "O 1.36 1.08 -3.37", "O -1.22 0.89 -3.77", "O -3.99 2.69 -1.93", "O -3.66 -0.85 -2.35", "O 2.47 -2.24 -3.80", "O -2.37 4.33 -3.34", "O 0.22 -3.89 -2.41", "O 0.15 4.47 -4.04", "H 1.11 -3.95 -2.02", "O 3.42 -3.83 -2.02", "O -2.91 -2.91 -3.87", "Si 3.79 -3.10 -3.43", "O 5.06 -2.11 -3.35", "Si -3.63 3.31 -3.39", "O 3.89 1.27 -4.05", "Si 1.33 -2.25 -4.95", "Si 1.70 4.83 -3.80"]}, "run_times": ["the ground state of a slab in VASP, in PBEsol and then r²SCAN and then HSE06, with its answer to a field (134 atoms): 1,096 s on 16 vCPUs (AMD EPYC).", "a core hole of a slab in VASP, in PBEsol and then r²SCAN and then HSE06, 5 runs (134 atoms): 665 to 1,058 s each on 16 vCPUs (AMD EPYC, Intel Xeon)."]}